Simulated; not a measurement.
{"formula": "Sr3Co2O6", "space_group": "C2/c", "property": "lattice thermal conductivity", "of": {"temperature_K": 300}, "method": {"name": "harmonic phonons by finite displacements in r²SCAN+U", "program": "Our DFT code for the forces and phonopy 4.13 for the interpolation, with our own scripts for the force constants and sums", "known_error": "In our tests of r²SCAN, 11 of 136 crystals with a measured structure had an imaginary mode, and in 7 crystals whose lowest mode was at 20i to 73i cm⁻¹, VASP's lay within 9 cm⁻¹ of it."}, "notes": ["Its magnetic state has less symmetry than its space group, as has any distortion that comes with it, which can split modes, and where it makes two kinds of one named point, the softer is listed.", "Wavevectors q are in the reciprocal axes of the conventional cell.", "The remaining notes are on the crystal's structure and ground state.", "In our tests on oxides, the gap in r²SCAN with a U missed measured ones by 0.5 eV on average, and was about as often too wide as too narrow.", "r²SCAN+U can choose the wrong magnetic order, or give one to a crystal that really has none.", "With a U, an order of the d orbitals can distort a crystal far more than it really does."], "caution": "Some of these results are doubtful; see the notes after them.", "values": {"conductivity_W_per_m_K": null}, "structure": {"cell": {"a": 9.001, "b": 9.531, "c": 6.512, "beta": 95.2}, "sites": [["Sr", "4e", 0, 0.1171, 0.25], ["Sr", "8f", 0.1872, 0.4331, 0.3802], ["Co", "4c", 0.25, 0.25, 0], ["Co", "4e", 0, 0.7448, 0.25], ["O", "8f", 0.0609, 0.3431, 0.0254], ["O", "8f", 0.1255, 0.0937, 0.9061], ["O", "8f", 0.2225, 0.3124, 0.7173]], "relaxed_in": "r²SCAN+U (U = 2.3 eV on Co)", "starting_structure": "a calculated one from the Materials Project"}, "ground_state": {"method": "r²SCAN+U", "program": "our DFT code", "energy_above_hull_meV_per_atom": 0, "magnetic_order": "antiferromagnetic", "kind_of_order_is_decided_in_this_method": false}, "notes_on_the_results": {"notes": ["No conductivity was calculated, since the Boltzmann equation needs every phonon to be real.", "There are imaginary modes at 1 of the 8 wavevectors that were calculated. The lowest calculated mode is 81i cm⁻¹ at the zone-boundary point q = (1, 0, 0). It has 58% of its kinetic energy on O, 22% on Co and 21% on Sr. O moves furthest. So the crystal would distort at 0 K, unless zero-point motion prevents it. Heat can make such a structure stable, which harmonic phonons can't show.", "Its d or f orbitals are ordered, and how its modes split depends on which of their states the search found.", "The remaining notes are on the crystal's structure and ground state.", "The crystal's relaxation began in space group R-3c with 22 atoms in the primitive cell, and didn't keep that symmetry."]}, "run_times": {"this_property": ["Our DFT code, r²SCAN+U single point, 313 runs (spin-polarised): from 93 s (44 atoms, 64 k-points) to 7.8 min (88 atoms, 32 k-points) on 16 vCPUs (AMD EPYC), summing to 22 h.", "Our DFT code, PBEsol+U single point, 2 runs (44 atoms, 20 k-points, spin-polarised): 18 to 24 s each on 16 vCPUs (AMD EPYC).", "Our DFT code, PBEsol+U search for the lowest filling of the orbitals (44 atoms, 6 k-points, spin-polarised, light settings): 11 min on 4 vCPUs (AMD EPYC).", "Our DFT code, PBEsol+U relaxation, 2 runs (44 atoms, spin-polarised): 94 s (72 k-points, 2 steps) and 1.9 min (20 k-points, 20 steps) on 16 vCPUs (AMD EPYC).", "Our DFT code, PBEsol+U single point with band energies, 3 runs (44 atoms, 72 k-points, spin-polarised): from 67 s (bands at 30 k-points) to 92 s (bands at 84 k-points) on 16 vCPUs (AMD EPYC), summing to 3.9 min.", "Our DFT code, PBEsol+U DFPT permittivity and Born charges with their ground state (44 atoms, 45 k-points, 96-point k-mesh for the field's response in a reduced basis, spin-polarised): 20 min on 32 vCPUs (AMD EPYC).", "phonopy, phonon spectrum and thermal properties from given force constants (22 atoms): 34 s on 4 vCPUs (Intel Xeon).", "phonopy, phonon density of states from given force constants (22 atoms): 10 s on 4 vCPUs (Intel Xeon).", "Together these used 362 vCPU-hours."]}}